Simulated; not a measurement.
{"formula": "Rb2TlVI6", "space_group": "R-3", "property": "effective masses", "method": {"name": "r²SCAN+U+rVV10 without spin–orbit coupling or phonons, as the bare bands' conductivity masses, averaged over each edge's carriers at 300 K", "program": "The DFT code and BoltzTraP2 26.3.1"}, "notes": ["A carrier's mass is the harmonic mean over directions.", "The distance to the next band is the least at one k-point, among the states within 0.1 eV of the edge.", "The masses are averaged over magnetic domains.", "Spin–orbit coupling on its heavy atoms can change the masses markedly.", "The moments are held in their order, which a real crystal may have lost at 300 K. Another order, even of nearly the same energy, can halve or double a heavy mass.", "Values are capped at 50 mₑ. A heavier mass is only rough, and the interpolation's noise can make it far too light.", "These masses can depend strongly on the U, and with the same U two codes differed by a quarter in one of our tests. Real carriers in such a crystal may hop as small polarons, which are left out.", "The remaining notes are on the crystal's structure and ground state.", "In our tests on five chlorides and bromides, the gap in r²SCAN with a U was up to 1.5 eV too narrow.", "r²SCAN+U+rVV10 can choose the wrong magnetic order, or give one to a crystal that really has none."], "caution": "Some of these results are doubtful; see the notes after them.", "values": {"electron_mass_mₑ": 37, "electron_masses_by_direction_mₑ": {"in the ab plane": 28, "along c": "over 50"}, "electron_density_of_states_mass_mₑ": 10, "effective_density_of_conduction_states_at_300_K_per_cm3": 8.3e+20, "distance_to_the_next_conduction_band_of_its_spin_eV": 0.96, "hole_mass_mₑ": 3.4, "hole_masses_by_direction_mₑ": {"in the ab plane": 3.5, "along c": 3.0}, "hole_density_of_states_mass_mₑ": 4.5, "effective_density_of_valence_states_at_300_K_per_cm3": 2.4e+20, "distance_to_the_next_valence_band_of_its_spin_eV": 0.0}, "structure": {"cell": {"a": 8.728, "c": 19.091}, "sites": [["Rb", "6c", 0, 0, 0.2515], ["Tl", "3a", 0, 0, 0], ["V", "3b", 0, 0, 0.5], ["I", "18f", 0.0448, 0.4391, 0.2494]], "relaxed_in": "r²SCAN+U+rVV10 (U = 1 eV on V)", "starting_structure": "a calculated one from the Alexandria database"}, "ground_state": {"method": "r²SCAN+U+rVV10", "program": "dft", "energy_above_hull_meV_per_atom": 43, "magnetic_order": "antiferromagnetic", "kind_of_order_is_decided_in_this_method": false}, "notes_on_the_results": {"notes": ["Electrons: 27.8 mₑ in the ab plane and 98 along c, with a harmonic mean of 36.6. Their density-of-states mass, with all bands and valleys, is 10.3 mₑ. At the edge's own wavevector, the next band of its spin lies 0.96 eV higher. Among the states within 0.1 eV of the edge, that vertical distance is no smaller.", "HSE06 puts a band edge in another valley, so the masses may differ from these.", "The gap of these bands, 0.97 eV, is well under HSE06's, 1.73, but HSE06 can overstate the gaps of such compounds, so either may be the nearer.", "The magnetic cell is twice as large as the crystal's primitive cell. That folds the bands, so the next band can be the same one, brought from another wavevector.", "The remaining notes are on the crystal's structure and ground state.", "The magnetic order is undecided, since the lowest states are too close to rank with confidence. The spins lie 8.1 Å or more apart and hardly couple, so they would be paramagnetic at all but the lowest temperatures."], "on_the_method": {"known_error": "We have no test on magnets or on bands as narrow as its electrons' and holes', whose masses depend strongly on the functional and the U, and whose real carriers often hop as small polarons."}}, "run_times": {"this_property": ["r²SCAN+U+rVV10 single point with band energies, 6 runs (20 atoms, 64 k-points, spin-polarised): from 50 s (bands at 38 k-points) to 8.1 min (bands at 320 k-points) on 16 vCPUs, summing to 26 min.", "BoltzTraP2, band interpolation and Boltzmann transport (20 atoms, 18 bands, 377 irreducible k-points): 7 s on 4 vCPUs (Intel Xeon).", "Together these used 7.0 vCPU-hours."]}}